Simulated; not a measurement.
{"formula": "SnS2", "space_group": "P-3m1", "property": "an insulator's quasiparticle gap, with spin–orbit coupling", "method": {"name": "G₀W₀ with spin–orbit coupling, starting from the crystal as relaxed in r²SCAN+rVV10", "program": "dft", "run_in": "G₀W₀ with spin–orbit coupling", "as_run": ["G₀W₀ from r²SCAN, by the DFT code, on the structure that r²SCAN+rVV10 relaxed in the DFT code, with the screening's full dependence on frequency and without phonons. Each band edge is then moved as spin–orbit coupling moves it in r²SCAN."], "by_quantity": ["band gap, least direct gap: G₀W₀ from r²SCAN, plus r²SCAN's shift by spin–orbit coupling"], "in_general": "One step of many-body perturbation theory corrects the band edges, usually r²SCAN's. With elements beyond Ni, each then moves as spin–orbit coupling moves it in r²SCAN. Excitons and phonons are left out. On 23 heavy-atom crystals it missed measured gaps by 0.2 eV on average and 0.9 at worst, mostly too wide. Beyond those, CsF's was 0.8 too narrow. Copper's filled d levels make gaps about 1 eV too narrow, probably partly because our basis is incomplete. The DFT code calculates the quasiparticle levels, and r²SCAN's with and without the coupling. Our own scripts extrapolate the first in plane waves and k-points, interpolate them onto the crystal's denser bands, and add the coupling's effect.", "caveats": ["No parameter was fitted to measurement, but r²SCAN is G₀W₀'s usual start here because it came nearest to measured gaps in tests, which may have included this crystal."]}, "notes": ["G₀W₀ from r²SCAN, by the DFT code, on the structure that r²SCAN+rVV10 relaxed in the DFT code, with the screening's full dependence on frequency and without phonons. Each band edge is then moved as spin–orbit coupling moves it in r²SCAN."], "caution": "Some of these results are doubtful; see the notes after them.", "structure": {"cell": {"a": 3.661, "c": 5.965}, "sites": [["Sn", "1a", 0, 0, 0], ["S", "2d", "1/3", "2/3", 0.2455]], "relaxed_in": "r²SCAN+rVV10", "starting_structure": "a measured one from the Crystallography Open Database"}, "values": {"band_gap_by_G₀W₀_plus_r²SCAN's_shift_by_spin–orbit_coupling_in_eV": 2.59, "least_direct_gap_by_G₀W₀_plus_r²SCAN's_shift_by_spin–orbit_coupling_in_eV": 2.99, "excess_of_the_least_direct_gap_over_the_band_gap_by_G₀W₀_plus_r²SCAN's_shift_by_spin–orbit_coupling_in_eV": 0.4}, "notes_on_the_results": {"notes": ["Band gap in G₀W₀, with spin–orbit coupling: 2.59 eV, indirect, from a point near k = (0.09, 0.09, 0) to a point near k = (0, 0.46, 0.32). The least direct gap is 2.99 eV, at a point near k = (0, 0.46, 0.24). Here k is in the reciprocal axes of the conventional cell. Without the coupling the band gap is 2.59 eV. The steps and the error that follow are of that gap.", "In r²SCAN without rVV10, G₀W₀'s two edge states lie 1.82 eV apart. With bare exact exchange in place of r²SCAN's exchange and correlation they would lie 7.7 eV apart, so screening takes back 5.1 eV. The quasiparticles' weights Z are 0.75 at the top and 0.79 at the bottom.", "Convergence: 144 k-points, with the screening and the empty bands cut off at 100 eV, give an unconverged 2.48 eV. Extrapolating the mesh, from 64 and 144 points, changes that by +0.05 eV. Extrapolating the basis, by runs with harder PAW files and cutoffs of up to 400 eV on a coarser mesh, and by a remainder that is fitted to higher cutoffs in small cells, changes it by +0.06 eV. An edge lies between the mesh's points, where the correction is interpolated. The numerical error is about ±0.07 eV, mostly from the basis."], "on_the_method": {"caveats": ["An edge lies between the mesh's points, where the correction is interpolated. The numerical error is about ±0.07 eV, mostly from the basis."], "uncertainty_of_the_calculation": {"band gap": "0.07 eV"}}}, "run_times": {"this_calculation": ["G₀W₀@r²SCAN quasiparticle energies with their ground state, 6 runs (3 atoms): from 3 s (9 k-points, 170 bands, 100 eV screening cutoff) to 1.9 min (9 k-points, 1,275 bands, 400 eV screening cutoff) on 4 vCPUs (AMD EPYC), summing to 4.0 min.", "r²SCAN+rVV10 single point with band energies, 2 runs (3 atoms, 196 k-points): 2 s (bands at 28 k-points) and 2 s (bands at 5 k-points) on 4 vCPUs (AMD EPYC).", "r²SCAN single point, 2 runs (3 atoms): 1 s (196 k-points) and 3 s (700 k-points) on 4 vCPUs (Intel Xeon 6975P-C).", "r²SCAN single point with band energies, 4 runs (3 atoms, 196 k-points): from 1 s (bands at 5 k-points) to 3 s (bands at 127 k-points) on 4 vCPUs, summing to 8 s.", "r²SCAN+SOC single point with band energies (3 atoms, 196 k-points, with a search for the band edges over many further k-points): 32 s on 4 vCPUs (Intel Xeon 6975P-C).", "Together these used 19 vCPU-minutes."]}}